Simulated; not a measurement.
{"formula": "LaVO4", "space_group": "I4_1/amd", "property": "surface energy and band edges", "of": {"face": "(1 0 0)", "termination": "O, with LaVO2 at 1.32 Å beneath it as cut"}, "method": {"name": "r²SCAN on a slab, with HSE06 for the band edges that are marked so", "program": "dft", "known_error": "In our tests on ten faces, ionisation energies were on average 0.4 eV off in HSE06 and 0.8 in r²SCAN, and up to 1.1 and 1.7 too low (MgO), and seven faces' affinities 0.3 and 0.4 eV off on average, and up to 0.9 and 1.2; the surface energy is untested."}, "notes": ["The band edges are the crystal's own, and leave out the face's states in the gap.", "The cut breaks 8.2 La–O (2.47 Å) bonds per nm², for the two new faces together.", "The slab is bare and stoichiometric. A learned potential (PET-OMat) chose its cut and starting positions, from which r²SCAN relaxed it, with its middle held. A reconstruction may have been missed.", "The remaining notes are on the crystal's structure and ground state.", "In our tests on thirteen oxides of pentavalent V, the gap in r²SCAN was from 13% narrower than the measured one to 30% wider, and more often wider."], "structure": {"origin_choice": 2, "cell": {"a": 7.468, "c": 6.542}, "sites": [["La", "4a", 0, 0.75, 0.125], ["V", "4b", 0, 0.25, 0.375], ["O", "16h", 0, 0.0731, 0.2087]], "relaxed_in": "r²SCAN", "starting_structure": "a calculated one from the Materials Project", "slab": {"atoms": 60, "thickness_A": 18.7, "surface_cell": {"a": 6.54, "b": 7.47, "gamma": 90.0}}}, "values": {"surface_energy_J_per_m2": 0.52, "ionisation_energy_eV": 7.6, "electron_affinity_eV": 4.14, "ionisation_energy_hse06_eV": 8.32, "electron_affinity_hse06_eV": 3.74, "gap_at_face_eV": 3.09, "filled_surface_states_above_valence_top_eV": 0.36, "tensile_surface_stress_averaged_over_directions_N_per_m": 0.9, "outer_atoms_move_out_from_slab_middle_A": {"O": -0.08}}, "ground_state": {"method": "r²SCAN", "program": "dft", "energy_above_hull_meV_per_atom": 0, "magnetic_order": "none"}, "run_times": {"this_property": ["The learned potential PET-OMat, screening and relaxations of candidate slabs, 3 runs (at most 128 atoms): from 48 s (1 face) to 7.3 min (13 faces) on 16 vCPUs, summing to 9.6 min.", "r²SCAN relaxation in a fixed cell, 6 runs (9 k-points, cell with vacuum): from 24 s (24 atoms, 5 steps) to 69 s (60 atoms, 5 steps) on 16 vCPUs (AMD EPYC), summing to 4.3 min.", "r²SCAN single point, 8 runs: from 5 s (12 atoms, 80 k-points) to 25 s (36 atoms, 12 k-points, cell with vacuum) on 4 vCPUs, summing to 1.8 min.", "r²SCAN single point, 4 runs (cell with vacuum): from 14 s to 34 s (both of those: 36 atoms, 16 k-points) on 16 vCPUs, summing to 98 s.", "r²SCAN single point with band energies, 3 runs (cell with vacuum): from 38 s (36 atoms, 16 k-points, bands at 20 k-points) to 2.0 min (60 atoms, 12 k-points, bands at 16 k-points) on 16 vCPUs, summing to 3.4 min.", "r²SCAN single point with band energies, 2 runs (12 atoms, bands at 1 k-point): 2 s (3×3×3 k-mesh) and 3 s (45 k-points) on 4 vCPUs (AMD EPYC).", "HSE06 single point with band energies (12 atoms, 3×3×3 k-mesh, bands at 1 k-point): 14 s on 16 vCPUs (AMD EPYC).", "HSE06 single point, 3 runs (4 k-points, cell with vacuum): from 1.9 min (24 atoms) to 5.3 min (36 atoms) on 16 vCPUs (AMD EPYC), summing to 12 min.", "Together these used 8.3 vCPU-hours.", "These runs were for 3 cuts of its faces together."]}}